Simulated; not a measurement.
{"title": "On fluorinated anatase TiO₂(101), with 10.3 F per nm², one Ti atom takes 4 HCOO in exchange for the surface's halide", "sort": "ligand exchange", "process": "A model of a step in thermal atomic layer etching. Materials and reagents are varied systematically, so this pair needn't be a known or workable etch.", "surface": "fluorinated anatase TiO₂(101), with 10.3 F per nm². The reacting atom is one of the top Ti atoms, chosen for its bonds to F. It starts with 4 O and 2 F as neighbours, of which 1 F is terminal.", "notation": "Each energy is that of its equation's right side less the left, so it's negative where energy is released. What isn't in square brackets is a gas.", "series": [{"series": "On fluorides and fluorinated surfaces, a metal atom takes 4 HCOO in exchange for the surface's halide", "what_changes": "the surface", "here": "fluorinated anatase TiO₂(101), with 10.3 F per nm²"}, {"series": "On fluorinated anatase TiO₂(101), with 10.3 F per nm², one Ti atom takes 4 of an anionic ligand in exchange for the surface's halide", "what_changes": "the ligand", "here": "HCOO"}, {"series": "On fluorinated anatase TiO₂(101), with 10.3 F per nm², one Ti atom takes one HCOO after another", "what_changes": "their number", "here": 4}, {"series": "On fluorides and fluorinated surfaces, a metal atom takes as many HCOO as its valence", "what_changes": "the surface", "here": "fluorinated anatase TiO₂(101), with 10.3 F per nm²"}], "method": {"slab": "The slab was cut from the bulk crystal, with 4 corrugated layers, of which the lowest is held. Some of the top layer's O were each exchanged for two F, at places that were sought with the learned potential PET-MAD and ranked in r²SCAN+rVV10. Its back has the same ending, which is held too. For this record DFT relaxed all but the 42 held atoms of the slab's 156 (Ti₄₈O₈₄F₂₄), in a periodic cell of 11.33 by 10.25 Å at 90° (1.16 nm²) that is 35 Å high.", "dft": "Plane-wave PAW DFT in our DFT code, with a cutoff of 570 eV (around which the plane waves fade out), a 2×2 mesh of k-points shifted from Γ by 0.5 and 0.5 of a step, Gaussian smearing of 0.02 eV and a dipole correction. Each gas is one molecule in a box, at the same cutoff. Structures were converged on r²SCAN+rVV10's own forces, to 0.03 eV/Å unless a doubt says otherwise, by our optimiser, in which a learned potential only chooses the next point. Each energy is then a single point with a search for lower electronic states, magnetic ones included. The values in HSE06-D3(BJ), rev-vdW-DF2, RPBE and ωB97M-V are such single points on r²SCAN+rVV10's structures, and not those methods' own minima or saddles. RPBE has no dispersion term, so can put a state that dispersion binds, as it does a large adsorbed molecule, far too high.", "search": "Each changed surface was searched with the potential PET-MAD-S 1.6, learned from r²SCAN without spin, with D3(BJ) added, in 432 to 576 relaxations from random starts, short hot dynamics, ligands placed anew and hops of anions. Only forms in which every ligand is whole and bonded to the reacting atom, and no other metal atom has moved by over 1.6 Å, were counted. Those counts include a deeper search, from new starts and with more moves of anions, for the surface with 3 HCOO on its Ti atom and 3 F fewer, the surface with 4 HCOO on its Ti atom and 4 F fewer and the surface without its Ti atom and 4 F. The vacancy was also searched without the limit on moves, which found nothing over 0.1 eV below the given form. More starts were then made from these states' forms and their relatives' (with other ligands, or more or fewer, on this slab or a like one), and most were first relaxed and ranked with a second learned potential. Such a start led DFT to the given form of [the surface with 3 HCOO on its Ti atom and 3 F fewer], [the surface with 4 HCOO on its Ti atom and 4 F fewer] and [the surface without its Ti atom and 4 F]. This record's counts and times leave out that ranking, and the starts that weren't kept. Molecules' shapes and spins were searched with the learned potential OrbMol-v2. DFT relaxed the lowest one or few of each, and its own lowest is given. A lower form may exist."}, "known_errors": ["This sort missed our check against the temperatures at which chlorosilanes and TiCl₄ begin to etch fluoride powders, which tests only an order. Over 17 cases, the energy of an atom's whole removal from one flat face in r²SCAN+rVV10 put 28 of 38 like pairs (74%) in the measured order, where the mark was 75% and chance gives 50%. Those cases rest on seven slabs, and no other ligand or sort of surface was tested.", "A search with twice the effort and another seed led DFT to a form of one of the changed surfaces over 0.1 eV lower in 11 of 46 repeated cases (by up to 1.33 eV). Those repeats were made without any deeper search. On halides, slabs with 1.5 to 2.1 times the atoms changed 12 cases' energies by 0.076 eV on average (2.1% of their mean size), and by at most 0.22. VASP, on the same structures and where it found the same total moments, changed 26 cases' energies by 0.035 eV on average (1.3% of their mean size), and by at most 0.18. A finer k-mesh changed 24 cases' energies by 0.007 eV on average (0.2% of their mean size), and by at most 0.08.", "With two or more ligands on the atom, one search alone can miss a far lower form. ", "Molecules and crystals passed our check of the changes between like cases, against measured or tabulated enthalpies, which include the vibrations that these energies lack. r²SCAN+rVV10's mean errors, with their shares of the enthalpies' mean size, were 0.17 eV (5%) for 19 sublimations of halides, 0.10 eV (9%) for 13 gaseous dimers and adducts, 0.31 eV (33%) for 9 gas reactions that each exchange two to four F for Cl (half of it from InF₃ alone) and 0.33 eV (35%) for 4 reactions that form gaseous acetylacetonates. In the first two groups its values mostly lie above the enthalpies. On r²SCAN+rVV10's structures the four shares were 4, 8, 50 and 52% in HSE06-D3(BJ); 11, 10, 39 and 46% in rev-vdW-DF2; 43, 42, 41 and 53% in RPBE; 4, 5, 35 and 24% in ωB97M-V.", "Energies are electronic ones, extrapolated to no smearing, with no zero-point, thermal or entropy terms and no spin–orbit coupling. They hold for this slab and coverage, and the slab's size wasn't varied for this case.", "These are differences between minima. No barrier was calculated, nor any decomposition of the ligands, and each gas is the one written molecule, though some would condense or form larger ones."], "values": [{"quantity": "energy to take up the last ligand from its acid", "definition": "[the surface with 3 HCOO on its Ti atom and 3 F fewer] + HCOOH → [the surface with 4 HCOO on its Ti atom and 4 F fewer] + HF", "eV": {"r²SCAN+rVV10": 0.27, "HSE06-D3(BJ)": 0.31, "rev-vdW-DF2": 0.35, "RPBE": 0.66, "ωB97M-V": 0.27}, "agreement": "The 4 methods with dispersion agree on the sign, and span 0.08 eV, or 30% of r²SCAN+rVV10's value. RPBE, without dispersion, has the same sign as r²SCAN+rVV10."}, {"quantity": "energy for the atom to leave with its ligands", "definition": "[the surface with 4 HCOO on its Ti atom and 4 F fewer] → [the surface without its Ti atom and 4 F] + Ti(HCOO)₄", "eV": {"r²SCAN+rVV10": 3.72, "HSE06-D3(BJ)": 4.01, "rev-vdW-DF2": 3.21, "RPBE": 1.45, "ωB97M-V": 3.92}, "agreement": "The 4 methods with dispersion agree on the sign, and span 0.80 eV, or 22% of r²SCAN+rVV10's value. RPBE, without dispersion, has the same sign as r²SCAN+rVV10."}, {"quantity": "energy for the atom to leave as its plain halide", "definition": "[the starting surface] → [the surface without its Ti atom and 4 F] + TiF₄", "eV": {"r²SCAN+rVV10": 3.5, "HSE06-D3(BJ)": 3.53, "rev-vdW-DF2": 2.78, "RPBE": 1.11, "ωB97M-V": 3.47}, "agreement": "The 4 methods with dispersion agree on the sign, and span 0.75 eV, or 21% of r²SCAN+rVV10's value. RPBE, without dispersion, has the same sign as r²SCAN+rVV10."}, {"quantity": "energy of the whole removal from this site", "definition": "[the starting surface] + 4 HCOOH → [the surface without its Ti atom and 4 F] + Ti(HCOO)₄ + 4 HF", "eV": {"r²SCAN+rVV10": 5.01, "HSE06-D3(BJ)": 5.29, "rev-vdW-DF2": 4.53, "RPBE": 3.72, "ωB97M-V": 5.12}, "agreement": "The 4 methods with dispersion agree on the sign, and span 0.76 eV, or 15% of r²SCAN+rVV10's value. RPBE, without dispersion, has the same sign as r²SCAN+rVV10."}], "notes": ["With 3 HCOO, 1 of the surface's own O has changed site. That state's energy includes this, on which the methods can differ much.", "With 3 HCOO, the Ti atom has moved 2.8 Å from its site, and is already partly removed.", "With 4 HCOO, 1 of the surface's own O has changed site. That state's energy includes this, on which the methods can differ much.", "With 4 HCOO, the Ti atom has moved 2.9 Å from its site, and is already partly removed.", "Around the vacancy, 1 of the surface's own O has changed site. That state's energy includes this, on which the methods can differ much."], "states": {"about": "All of these are r²SCAN+rVV10's, unless a key names another method. An atom's number is its place in the cell, and a bonded neighbour is any atom within about 1.3 times the sum of the covalent radii. A slab's gap and edges are those of the whole thin slab at its k-points, surface states and underside included, so they aren't the material's own. Those points omit Γ, so they can overstate even the slab's gap, and serve only to compare states. Where a molecule has no bound empty level, its LUMO is a state of its box. The dipole is the whole cell's, and is positive where its positive end is on top. Numbers differ from state to state. Positions are those of the reacting atom, its ligands and their bonded neighbours, or of the atoms around a vacancy, with the vacuum along +z.", "each": [{"state": "the starting surface", "formula": "Ti₄₈O₈₄F₂₄", "bonded_neighbours_Å": {"Ti144": "F156 1.75, F150 1.99, O138 1.93, O137 1.93, O131 1.97, O118 2.07"}, "bonds_that_tie_it_to_the_surface_Å": {"Ti144": [1.93, 1.93, 1.97, 1.99, 2.07]}, "bader_charges_e": {"Ti144": 2.42}, "gap_eV": {"r²SCAN+rVV10": 2.98, "HSE06-D3(BJ)": 4.13}, "band_edges_from_the_vacuum_eV": {"r²SCAN+rVV10": {"highest_filled": -9.61, "lowest_empty": -6.63}, "HSE06-D3(BJ)": {"highest_filled": -10.48, "lowest_empty": -6.35}}, "dipole_e_Å": -0.02, "positions_Å": "O118 7.54 7.32 17.61; O131 7.54 4.38 18.50; O137 9.43 5.88 19.04; O138 5.65 5.88 19.03; Ti144 7.54 6.17 19.33; F150 7.54 8.07 19.91; F156 7.54 5.75 21.02"}, {"state": "the surface with 3 HCOO on its Ti atom and 3 F fewer", "formula": "Ti₄₈C₃H₃O₉₀F₂₁", "other_starts_relaxed_by_dft_lie_higher_by_eV": [0.14, 0.29, 0.45, 0.47], "bonded_neighbours_Å": {"Ti144": "O137 1.71, O160 1.98, O154 1.99, O164 2.04, F150 1.76"}, "bonds_that_tie_it_to_the_surface_Å": {"Ti144": [1.71]}, "ligands'_bonds_to_metal_atoms_Å": ["HCOO: O154–Ti144 1.99, O156–Ti140 2.02", "HCOO: O158–Ti141 2.02, O160–Ti144 1.98", "HCOO: O162–Ti143 1.98, O164–Ti144 2.04"], "rise_from_its_starting_place_Å": 2.36, "bader_charges_e": {"Ti144": 2.38, "O154": -1.26, "O156": -1.22, "O158": -1.23, "O160": -1.26, "O162": -1.25, "O164": -1.24, "sum over the ligands": -1.89}, "gap_eV": {"r²SCAN+rVV10": 2.93, "HSE06-D3(BJ)": 4.09}, "dipole_e_Å": 1.22}, {"state": "the surface with 4 HCOO on its Ti atom and 4 F fewer", "formula": "Ti₄₈C₄H₄O₉₂F₂₀", "other_starts_relaxed_by_dft_lie_higher_by_eV": [0.29, 0.3, 0.35, 0.41], "bonded_neighbours_Å": {"Ti144": "O137 1.72, O163 1.95, O153 1.97, O157 1.99, O167 2.04, O159 2.28, C158 2.47"}, "bonds_that_tie_it_to_the_surface_Å": {"Ti144": [1.72]}, "ligands'_bonds_to_metal_atoms_Å": ["HCOO: O153–Ti144 1.97, O155–Ti140 2.04", "HCOO: O157–Ti144 1.99, C158–Ti144 2.47, O159–Ti144 2.28", "HCOO: O161–Ti141 2.03, O163–Ti144 1.95", "HCOO: O165–Ti143 1.99, O167–Ti144 2.04"], "rise_from_its_starting_place_Å": 2.41, "bader_charges_e": {"Ti144": 2.36, "O153": -1.25, "O155": -1.22, "O157": -1.17, "O159": -1.24, "O161": -1.22, "O163": -1.24, "O165": -1.25, "O167": -1.24, "sum over the ligands": -2.5}, "gap_eV": {"r²SCAN+rVV10": 2.93, "HSE06-D3(BJ)": 4.09}, "band_edges_from_the_vacuum_eV": {"r²SCAN+rVV10": {"highest_filled": -7.4, "lowest_empty": -4.48}, "HSE06-D3(BJ)": {"highest_filled": -8.16, "lowest_empty": -4.07}}, "dipole_e_Å": 1.37, "positions_Å": "O137 7.58 8.45 20.17; Ti140 3.91 6.18 19.18; Ti141 11.43 6.17 19.17; Ti143 9.37 11.30 19.16; Ti144 7.70 7.76 21.74; O153 6.07 6.65 21.64; C154 5.03 6.01 21.95; O155 4.08 5.78 21.17; H156 4.95 5.61 22.97; O157 6.74 9.04 22.93; C158 7.00 8.41 24.02; O159 7.65 7.35 23.98; H160 6.63 8.83 24.96; O161 11.02 5.68 21.10; C162 10.02 5.74 21.84; O163 8.92 6.25 21.53; H164 10.12 5.29 22.84; O165 9.36 10.63 21.03; C166 9.93 9.80 21.78; O167 9.39 8.77 22.26; H168 10.97 9.99 22.07"}, {"state": "HCOOH", "formula": "CH₂O₂", "bonded_neighbours_Å": {"H1": "O2 0.97"}, "bader_charges_e": {"H1": 0.59, "O4": -1.21}}, {"state": "HF", "formula": "HF", "bonded_neighbours_Å": {"H1": "F2 0.92"}, "bader_charges_e": {"H1": 0.72, "F2": -0.72}}, {"state": "the surface without its Ti atom and 4 F", "formula": "Ti₄₇O₈₄F₂₀", "other_starts_relaxed_by_dft_lie_higher_by_eV": [0.09, 0.11, 0.27], "bonded_neighbours_Å": {"F151": "Ti123 1.98, Ti141 2.00", "O138": "Ti121 1.79, Ti140 1.85", "O118": "Ti124 1.79, Ti108 1.86", "O131": "Ti123 1.77, Ti121 1.84", "Ti123": "O131 1.77, O111 1.88, O115 1.97, O130 2.08, F151 1.98, F147 1.98", "Ti124": "O114 1.78, O118 1.79, O129 1.93, O127 1.93, O135 2.14", "Ti140": "O120 1.80, O137 1.84, O138 1.85, O134 1.94, O128 2.07", "Ti141": "F148 1.76, F151 2.00, F144 2.04, O134 1.86, O130 1.89, O117 2.06"}, "gap_eV": {"r²SCAN+rVV10": 2.94, "HSE06-D3(BJ)": 4.1}, "dipole_e_Å": 0.5, "positions_Å": "O118 18.85 7.41 17.59; Ti123 9.31 3.95 18.30; Ti124 18.87 9.12 18.12; O131 7.54 3.99 18.49; O138 16.89 5.73 19.19; Ti140 15.12 6.24 19.05; Ti141 11.41 6.06 19.31; F151 9.44 5.80 19.01"}, {"state": "Ti(HCOO)₄", "formula": "TiC₄H₄O₈", "other_starts_relaxed_by_dft_lie_higher_by_eV": [0.1], "bonded_neighbours_Å": {"Ti1": "8 O at 2.07 to 2.12, C15 2.44, C11 2.44, C7 2.44, C3 2.44"}, "bader_charges_e": {"Ti1": 2.33, "O2": -1.19, "O4": -1.17, "O6": -1.17, "O8": -1.19, "O10": -1.19, "O12": -1.17, "O14": -1.19, "O16": -1.17}, "homo_lumo_gap_eV": {"r²SCAN+rVV10": 3.56, "HSE06-D3(BJ)": 4.88}, "positions_Å": "Ti1 9.50 9.83 7.78; O2 9.34 7.99 6.84; C3 9.31 7.41 7.97; O4 9.38 8.11 9.01; H5 9.23 6.32 8.03; O6 9.58 10.63 9.73; C7 9.66 11.78 9.23; O8 9.65 11.88 7.96; H9 9.74 12.68 9.85; O10 7.47 9.87 8.18; C11 7.23 10.24 6.98; O12 8.20 10.39 6.20; H13 6.20 10.41 6.66; O14 11.51 9.57 8.12; C15 11.78 9.89 6.92; O16 10.82 10.19 6.16; H17 12.81 9.91 6.56"}, {"state": "TiF₄", "formula": "TiF₄", "bonded_neighbours_Å": {"Ti1": "F4 1.75, F5 1.75, F3 1.75, F2 1.75"}, "bader_charges_e": {"Ti1": 2.42, "F5": -0.61}}]}, "run_times": ["r²SCAN+rVV10 relaxation in our DFT code, with the learned potential PET-MAD choosing the steps, 19 runs (151 to 168 atoms): 128 to 523 s each on 16 vCPUs (AMD EPYC, AMD EPYC 9755, Intel Xeon).", "r²SCAN+rVV10 single point in our DFT code, with a search for lower electronic states, 19 runs (151 to 168 atoms): 358 to 1,067 s each on 16 vCPUs (AMD EPYC, AMD EPYC 9755, Intel Xeon, Intel Xeon 6975P-C).", "search for low forms with the learned potential PET-MAD and D3(BJ), 11 runs (151 to 168 atoms): 2,346 to 5,067 s each on 16 vCPUs (AMD EPYC, Intel Xeon).", "search for low forms with the learned potential PET-MAD and D3(BJ) (156 atoms): 3,564 s on 32 vCPUs (AMD EPYC).", "rev-vdW-DF2 single point in our DFT code, with a search for lower electronic states, 5 runs (151 to 168 atoms): 239 to 603 s each on 16 vCPUs (AMD EPYC 9755, Intel Xeon).", "RPBE single point in our DFT code, with a search for lower electronic states, 5 runs (151 to 168 atoms): 280 to 530 s each on 16 vCPUs (AMD EPYC, AMD EPYC 9755).", "HSE06-D3(BJ) single point in our DFT code, with a search for lower electronic states (156 atoms): 48 s on one H200.", "ωB97M-V single point in our DFT code, with a search for lower electronic states (156 atoms): 125 s on one H200.", "HSE06-D3(BJ) single point in our DFT code, with a search for lower electronic states, 4 runs (151 to 168 atoms): 54 to 55 s each on one H100.", "ωB97M-V single point in our DFT code, with a search for lower electronic states, 4 runs (151 to 168 atoms): 136 to 190 s each on one H100.", "search for a molecule's low forms with the learned potential OrbMol-v2, 4 runs (2 to 17 atoms): 11 to 88 s each on 8 vCPUs (AMD EPYC, Intel Xeon).", "r²SCAN+rVV10 relaxation of a molecule in our DFT code, with the learned potential OrbMol-v2 choosing the steps, 5 runs (2 to 17 atoms): 12 to 57 s each on 16 vCPUs (AMD EPYC).", "r²SCAN+rVV10 single point of a molecule in our DFT code, with a search for lower electronic states, 3 runs (2 to 5 atoms): 32 to 60 s each on 8 vCPUs (AMD EPYC).", "rev-vdW-DF2 single point of a molecule in our DFT code, with a search for lower electronic states, 3 runs (2 to 5 atoms): 18 to 32 s each on 8 vCPUs (AMD EPYC).", "RPBE single point of a molecule in our DFT code, with a search for lower electronic states, 3 runs (2 to 5 atoms): 9 to 19 s each on 8 vCPUs (AMD EPYC).", "HSE06-D3(BJ) single point of a molecule in our DFT code, with a search for lower electronic states, 2 runs (2 to 5 atoms): 19 to 28 s each on 8 vCPUs (AMD EPYC).", "ωB97M-V single point of a molecule in our DFT code, with a search for lower electronic states, 2 runs (2 to 5 atoms): 66 to 72 s each on 8 vCPUs (AMD EPYC).", "r²SCAN+rVV10 single point of a molecule in our DFT code, with a search for lower electronic states, 2 runs (17 atoms): 61 to 95 s each on 16 vCPUs (AMD EPYC).", "rev-vdW-DF2 single point of a molecule in our DFT code, with a search for lower electronic states (17 atoms): 35 s on 16 vCPUs (AMD EPYC).", "RPBE single point of a molecule in our DFT code, with a search for lower electronic states (17 atoms): 24 s on 16 vCPUs (AMD EPYC).", "HSE06-D3(BJ) single point of a molecule in our DFT code, with a search for lower electronic states, 2 runs (5 to 17 atoms): 11 to 16 s each on one H200.", "ωB97M-V single point of a molecule in our DFT code, with a search for lower electronic states, 2 runs (5 to 17 atoms): 10 to 34 s each on one H200."]}